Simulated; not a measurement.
{"fragment": "SiCl3F", "formula": "SiCl3F", "face": "CoSi₂(111)", "about": "Part of a network of reactions for the thermal atomic layer deposition of CoSi2 on itself. The slab was cut from the crystal at rev-vdW-DF2's lattice (a = 5.349 Å), and is 10.7 Å thick, with its lowest 50% of atoms held and Si outermost. In rev-vdW-DF2 it had the lowest surface energy of 18 endings of 9 low-index faces that aren't polar, each in its smallest cell, at chemical potentials midway between those of the film's equilibria with its two neighbouring solids. In rev-vdW-DF2's tests of this slab with Cl, CO and an adatom, a finer k-mesh than the energies' moved an energy of adsorption by up to 0.02 eV (1.6%), a wider cell (where the site was the same) by 0.01 eV (1.2%), and more held layers by 0.09 eV (7.5%), where the percentages are of those energies' mean size.", "method": "Plane-wave PAW DFT. rev-vdW-DF2 made the structures and vibrations, from starts that learned potentials proposed, and r²SCAN+rVV10, optB88-vdW and RPBE are single points on those structures. optB88-vdW is close kin to rev-vdW-DF2, so their agreement shows little, and RPBE has no dispersion, so it binds large fragments too weakly. A star marks what is adsorbed. Each fragment is alone in its cell on a clean face, where a film that grows is crowded and rough. Energies are electronic, with no zero-point energy unless they say so. The slab is Co36Si72, with its lowest 54 atoms held, in a cell of 1.12 nm² by 30 Å, with a dipole correction. Its k-mesh is 2×2 shifted for structures and 3×3 shifted for energies, which are extrapolated from a Gaussian smearing of 0.2 eV. Each energy had a search for lower electronic states. rev-vdW-DF2's also tested for a magnet, and the other methods have spin only where it found one. Free molecules and solids were relaxed in rev-vdW-DF2 too, in cells and meshes of their own, and each method has one cutoff for them and the slab. Atoms count as bonded within 1.22 times the sum of their covalent radii plus 0.1 Å, and hollows of different stacking aren't told apart. Wavenumbers are with the slab held still, so by the reduced mass the stretch of a bond to one of its atoms is too low, by up to about half where that atom is much the lighter.", "search": "The learned potential PET-MAD relaxed 112 starts, which were made by bringing the free molecule down onto the face, so a form that lies behind a barrier isn't among them. It then tried 96 changes to the lowest. Another learned potential relaxed 144 more starts. DFT relaxed 5 of the proposed structures.", "known_errors": ["Against 9 binding energies of H, O and small molecules on Ru, Rh and Ir, derived from measurements, the mean absolute error was 0.33 eV (29% of the mean size) in rev-vdW-DF2, 0.49 (43%) in r²SCAN+rVV10, 0.33 (29%) in optB88-vdW and 0.29 (25%) in RPBE. In rev-vdW-DF2, all of them were too strong. RPBE's error is mostly that of NH₃ and two alkanes, which it binds too weakly or not at all. In rev-vdW-DF2, 7 differences between them of over 0.2 eV (0.61 on average) were 25% off, and 100% had the right sign. So rev-vdW-DF2 missed our pass mark (0.2 eV and 25%, with differences under 50% off and 85% right in sign). Trends between faces are barely tested. No measured case had a halogen, a precursor or a large ligand, or was on Mo or a compound.", "A random 75 early fragments were searched again, about three times as hard and from another seed. In rev-vdW-DF2 that found a state over 0.1 eV lower (3% of a mean formation energy) in 6 of them, by at most 0.8 eV. The larger ones among them had had about 50 to 65 starts on PET-MAD, where later ones have 112."], "adsorption_energy_eV": {"reaction": "SiCl3F(g) → SiCl3F*", "rev-vdW-DF2": -0.39, "r²SCAN+rVV10": -0.4, "optB88-vdW": -0.5, "RPBE": 0.22, "range": "0.72 eV, 191% of their mean size (0.11 eV without RPBE)", "signs": "differ, but only by RPBE's"}, "formation_energy_eV": {"reaction": "HF(g) + SiH4(g) + 3 HCl(g) → SiCl3F* + 4 H2(g)", "rev-vdW-DF2": -4.02, "r²SCAN+rVV10": -4.27, "optB88-vdW": -4.26, "RPBE": -3.0, "range": "1.27 eV, 33% of their mean size (0.25 eV without RPBE)", "signs": "agree"}, "desorption": {"about": "Whole, by detailed balance with an ideal gas, assuming that every collision sticks with no barrier, on 15 sites a nm². It may react sooner. The adsorbate's atoms vibrate harmonically on a rigid slab, with imaginary modes and those under 50 cm⁻¹ raised to that, which understates the entropy of what is loosely bound.", "°C": [200, 300, 400], "rev-vdW-DF2_zero_point_change_on_adsorbing_eV": 0.02, "free_energy_of_adsorption_at_10_Pa_eV": {"rev-vdW-DF2": [0.82, 1.06, 1.29], "r²SCAN+rVV10": [0.81, 1.04, 1.28], "optB88-vdW": [0.71, 0.95, 1.19]}, "log10_rate_constant_per_s": {"rev-vdW-DF2": [12.6, 13.1, 13.4], "r²SCAN+rVV10": [12.4, 12.9, 13.3], "optB88-vdW": [11.4, 12.1, 12.6], "range": [1.2, 1.0, 0.8]}, "unbound_at_this_structure_or_too_weakly_bound_for_a_rate_in": ["RPBE"]}, "in_rev-vdW-DF2": {"bonded": "no bond to the slab", "bonds_to_the_slab_Å": "none, and the nearest contact is 3.86 Å", "own_bonds_Å": {"F1–Si2": 1.59, "Si2–Cl3": 2.03, "Si2–Cl4": 2.03, "Si2–Cl5": 2.03}, "bader_charge_e": -0.04, "bader_charges_e": {"F1": -0.84, "Si2": 3.0, "Cl3": -0.73, "Cl4": -0.73, "Cl5": -0.73}, "work_function_eV": {"clean": 5.15, "with_it": 5.24}, "largest_move_of_a_slab_atom_Å": 0.01, "wavenumbers_cm-1": "12 13 14 37 39 40 154 154 219 261 262 435 598 598 899", "poses_and_their_eV_above_it_on_the_structures_mesh": [["no bond to the slab", 0.0], ["no bond to the slab", 0.02], ["no bond to the slab", 0.06], ["no bond to the slab", 0.08]], "structure_Å": "F1 0.00 0.00 5.52; Si2 0.00 0.00 3.93; Cl3 -1.65 1.01 3.30; Cl4 -0.05 -1.93 3.29; Cl5 1.69 0.92 3.29"}, "run_times": ["a search for a fragment's poses with the learned potential PET-MAD (113 atoms): 621 s on 16 vCPUs (AMD EPYC).", "relaxations with a learned potential, and not DFT (113 atoms): 16 s on one shared H100.", "rev-vdW-DF2 relaxation of a slab, 6 runs (108 to 113 atoms): 32 to 695 s each on 16 vCPUs (AMD EPYC, Intel Xeon).", "rev-vdW-DF2 single point on a slab, with a search for lower electronic states, 3 runs (108 to 113 atoms): 27 to 490 s each on 16 vCPUs (AMD EPYC, Intel Xeon).", "r²SCAN+rVV10 single point on a slab, with a search for lower electronic states, 2 runs (108 to 113 atoms): 159 to 767 s each on 16 vCPUs (AMD EPYC, Intel Xeon).", "optB88-vdW single point on a slab, with a search for lower electronic states, 2 runs (108 to 113 atoms): 43 to 68 s each on 16 vCPUs (AMD EPYC).", "RPBE single point on a slab, with a search for lower electronic states, 2 runs (108 to 113 atoms): 38 to 57 s each on 16 vCPUs (AMD EPYC).", "rev-vdW-DF2 force constants of an adsorbate by finite differences in the DFT code (113 atoms): 644 s on 16 vCPUs (Intel Xeon)."]}